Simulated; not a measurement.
{"formula": "MnN", "space_group": "F-43m", "property": "surface energy and work function", "of": {"face": "(1 0 0)", "terminations": ["half a plane of N, with Mn at 1.13 Å beneath it as cut", "half a plane of N, with Mn at 1.10 Å beneath it as cut"], "pattern": "1 of 2 that end so"}, "method": {"name": "r²SCAN on a slab", "program": "dft", "known_error": "In our r²SCAN tests on four faces of Fe and Ni, work functions were 0.25 to 1.0 eV too low, and Fe's mean surface energy matched measurement; other magnets' are untested."}, "notes": ["The surface stress is rough: in our test on one face of a metal, it went from 0.8 to 1.9 N/m with the mesh and the thickness.", "The moments are sizes, for each element's outermost atoms, however deep those lie. Each is within a sphere whose radius is about 0.4 of its atom's shortest bond, so a change in that bond at the face changes the value by that alone.", "The cut leaves half of one plane on each side, and a face that ends in a whole plane can have very different values.", "The cut breaks 20.3 Mn–N (1.92 to 1.95 Å) bonds per nm², for the two new faces together.", "The slab's two sides differ, so its energy and stress are their means, and any pair of numbers is in the order of the terminations.", "The slab is bare and stoichiometric. A learned potential (PET-OMat) chose its cut and starting positions, from which r²SCAN relaxed it, with its middle held. A reconstruction may have been missed, and no other thickness was tried.", "The remaining notes are on the crystal's structure and ground state.", "r²SCAN can give a metal moments that are too large, or that the real one lacks, and can choose the wrong order."], "caution": "Some of these results are doubtful; see the notes after them.", "values": {"mean_surface_energy_J_per_m2": 2.0, "work_function_eV": [5.16, 4.99], "mean_tensile_surface_stress_averaged_over_directions_N_per_m": -0.4, "outer_atoms_move_out_from_slab_middle_A": [{"N": {"least": -0.23, "greatest": -0.1}}, {"N": -0.15}], "moment_within_spheres_of_topmost_atoms_μB": [{"Mn": {"least": 0.91, "greatest": 3.54}}, {"Mn": 2.4}], "their_moment_within_spheres_in_the_crystal_μB": [{"Mn": 2.84}, {"Mn": 2.84}]}, "structure": {"cell": {"a": 4.443}, "sites": [["Mn", "4a", 0, 0, 0], ["N", "4c", 0.25, 0.25, 0.25]], "relaxed_in": "r²SCAN", "starting_structure": "a calculated one from the Materials Project", "slab": {"atoms": 40, "thickness_A": 11.1, "surface_cell": {"a": 6.29, "b": 7.02, "gamma": 63.4}}}, "ground_state": {"method": "r²SCAN", "program": "dft", "energy_above_hull_meV_per_atom": 149, "magnetic_order": "antiferromagnetic"}, "notes_on_the_results": {"notes": ["The slab was started in the crystal's magnetic order, and no other was tried at the face. Some Mn atoms near a face lost over 1.5 μB. That may be real, but the run may also have settled in a higher state, which would make its values false.", "Another cut of this face gives 2.15 J/m², as the mean of its two sides.", "Another cut of this face gives 2.04 J/m².", "The remaining notes are on the crystal's structure and ground state.", "The crystal lies 149 meV per atom above another structure of this formula, one from the Materials Project in space group Fm-3m.", "In its magnetic order, a distortion shifts atoms by up to 0.01 Å, which is averaged out in the structure that is given."]}, "run_times": {"this_property": ["The learned potential PET-OMat, first guess at the structure, which DFT may not use (4 atoms): 24 s on 4 vCPUs (AMD EPYC).", "The learned potential PET-OMat, screening and relaxations of candidate slabs, 3 runs (at most 96 atoms): from 29 s (1 face) to 2.1 min (7 faces) on 16 vCPUs (AMD EPYC), summing to 3.8 min.", "r²SCAN relaxation in a fixed cell (12 atoms, 144 k-points, spin-polarised, cell with vacuum, 5 steps): 4 s on one H100 GPU.", "r²SCAN relaxation in a fixed cell (28 atoms, 49 k-points, spin-polarised, cell with vacuum, 9 steps): 58 s on 16 vCPUs (AMD EPYC).", "r²SCAN single point, 3 runs (spin-polarised): from 33 s (12 atoms, 324 k-points, cell with vacuum) to 2.9 min (4 atoms, 4,200 k-points) on 4 vCPUs, summing to 4.1 min.", "r²SCAN single point (28 atoms, 100 k-points, spin-polarised, cell with vacuum): 52 s on 16 vCPUs (AMD EPYC).", "r²SCAN relaxation in a fixed cell, 3 runs (spin-polarised, cell with vacuum): from 93 s (20 atoms, 72 k-points, 7 steps) to 7.7 min (40 atoms, 36 k-points, 11 steps) on 16 vCPUs (Intel Xeon), summing to 14 min.", "r²SCAN single point, 5 runs (spin-polarised): from 50 s (8 atoms, 2,160 k-points) to 6.5 min (40 atoms, 81 k-points, cell with vacuum) on 16 vCPUs (Intel Xeon), summing to 12 min.", "r²SCAN single point (4 atoms, 4,860 k-points, spin-polarised): 2.7 min on 4 vCPUs (Intel Xeon).", "Together these used 8.9 vCPU-hours and 4 s of an H100.", "These runs were for 5 cuts of its faces together."]}}